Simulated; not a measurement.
{"formula": "C28H20Cl6N4", "space_group": "P-1", "property": "electric field gradients and quadrupole couplings", "method": {"name": "r²SCAN+rVV10", "program": "dft", "known_error": "In our tests on 74 crystals, 83 quadrupole couplings of various elements lay typically 10% from the measured ones, and within 25% four times in five, though small ones can be far off."}, "notes": ["The gradients are for atoms at rest. Vzz is the tensor's principal value of largest size. A coupling is the size of eQVzz/h, for the isotope's tabulated quadrupole moment Q (Stone, IAEA, INDC(NDS)-0833, 2021). A site's number counts its element's sites in the structure's order.", "Our tests had no ²H, and no ¹⁴N in a molecule. Where water or a CH₃, NH₃ or NH₄ group turns, a measured coupling is an average, and can be far smaller."], "caution": "Some of these results are doubtful; see the notes after them.", "structure": {"cell": {"a": 6.194, "b": 9.233, "c": 12.328, "alpha": 70.67, "beta": 76.96, "gamma": 83.83}, "sites": [["C", "2i", 0.0129, 0.4136, 0.1649], ["C", "2i", 0.061, 0.8997, 0.7212], ["C", "2i", 0.0635, 0.6458, 0.4299], ["C", "2i", 0.0947, 0.4231, 0.5974], ["C", "2i", 0.1002, 0.1698, 0.3078], ["C", "2i", 0.1445, 0.6574, 0.8603], ["C", "2i", 0.1399, 0.3292, 0.2488], ["C", "2i", 0.1623, 0.571, 0.5267], ["C", "2i", 0.1805, 0.8151, 0.8039], ["C", "2i", 0.2222, 0.0905, 0.3955], ["C", "2i", 0.3679, 0.1688, 0.4214], ["C", "2i", 0.3896, 0.7561, 0.1317], ["C", "2i", 0.4006, 0.3258, 0.3565], ["C", "2i", 0.4397, 0.5885, 0.6209], ["H", "2i", 0.0403, 0.5354, 0.1228], ["H", "2i", 0.0911, 0.0207, 0.6761], ["H", "2i", 0.1189, 0.7592, 0.3754], ["H", "2i", 0.1626, 0.3624, 0.6746], ["H", "2i", 0.197, 0.9691, 0.4421], ["H", "2i", 0.2447, 0.5916, 0.9229], ["H", "2i", 0.3054, 0.8683, 0.8256], ["H", "2i", 0.3472, 0.6413, 0.1923], ["H", "2i", 0.4336, 0.4665, 0.6724], ["H", "2i", 0.461, 0.1164, 0.4898], ["N", "2i", 0.2921, 0.4033, 0.2727], ["N", "2i", 0.3188, 0.6536, 0.5451], ["Cl", "2i", 0.1421, 0.8526, 0.0921], ["Cl", "2i", 0.4175, 0.2679, 0.9916], ["Cl", "2i", 0.4895, 0.1443, 0.7967]], "relaxed_in": "r²SCAN+rVV10", "starting_structure": "a measured one from the Crystallography Open Database"}, "values": {"sites": {"C1": {"Vzz_1e21_V_per_m2": 2.84, "asymmetry": 0.32}, "C2": {"Vzz_1e21_V_per_m2": 2.8, "asymmetry": 0.33}, "C3": {"Vzz_1e21_V_per_m2": 2.99, "asymmetry": 0.21}, "C4": {"Vzz_1e21_V_per_m2": 2.75, "asymmetry": 0.12}, "C5": {"Vzz_1e21_V_per_m2": 2.89, "asymmetry": 0.09}, "C6": {"Vzz_1e21_V_per_m2": 3.31, "asymmetry": 0.1}, "C7": {"Vzz_1e21_V_per_m2": 2.45, "asymmetry": 0.84}, "C8": {"Vzz_1e21_V_per_m2": -2.47, "asymmetry": 0.69}, "C9": {"Vzz_1e21_V_per_m2": 3.16, "asymmetry": 0.12}, "C10": {"Vzz_1e21_V_per_m2": 3.55, "asymmetry": 0.22}, "C11": {"Vzz_1e21_V_per_m2": 3.0, "asymmetry": 0.22}, "C12": {"Vzz_1e21_V_per_m2": -4.64, "asymmetry": 0.05}, "C13": {"Vzz_1e21_V_per_m2": 2.82, "asymmetry": 0.37}, "C14": {"Vzz_1e21_V_per_m2": 3.41, "asymmetry": 0.09}, "H1": {"Vzz_1e21_V_per_m2": 2.85, "asymmetry": 0.05, "isotope": "2H", "quadrupole_coupling_size_MHz": 0.197, "highest_NQR_line_MHz": 0.151}, "H2": {"Vzz_1e21_V_per_m2": 2.87, "asymmetry": 0.07, "isotope": "2H", "quadrupole_coupling_size_MHz": 0.198, "highest_NQR_line_MHz": 0.152}, "H3": {"Vzz_1e21_V_per_m2": 2.88, "asymmetry": 0.05, "isotope": "2H", "quadrupole_coupling_size_MHz": 0.199, "highest_NQR_line_MHz": 0.152}, "H4": {"Vzz_1e21_V_per_m2": 2.87, "asymmetry": 0.07, "isotope": "2H", "quadrupole_coupling_size_MHz": 0.198, "highest_NQR_line_MHz": 0.152}, "H5": {"Vzz_1e21_V_per_m2": 2.75, "asymmetry": 0.05, "isotope": "2H", "quadrupole_coupling_size_MHz": 0.19, "highest_NQR_line_MHz": 0.145}, "H6": {"Vzz_1e21_V_per_m2": 2.86, "asymmetry": 0.05, "isotope": "2H", "quadrupole_coupling_size_MHz": 0.198, "highest_NQR_line_MHz": 0.151}, "H7": {"Vzz_1e21_V_per_m2": 2.87, "asymmetry": 0.06, "isotope": "2H", "quadrupole_coupling_size_MHz": 0.199, "highest_NQR_line_MHz": 0.152}, "H8": {"Vzz_1e21_V_per_m2": 2.2, "asymmetry": 0.03, "isotope": "2H", "quadrupole_coupling_size_MHz": 0.152, "highest_NQR_line_MHz": 0.115}, "H9": {"Vzz_1e21_V_per_m2": 2.66, "asymmetry": 0.07, "isotope": "2H", "quadrupole_coupling_size_MHz": 0.184, "highest_NQR_line_MHz": 0.141}, "H10": {"Vzz_1e21_V_per_m2": 2.9, "asymmetry": 0.04, "isotope": "2H", "quadrupole_coupling_size_MHz": 0.201, "highest_NQR_line_MHz": 0.153}, "N1": {"Vzz_1e21_V_per_m2": -8.85, "asymmetry": 0.25, "isotope": "14N", "quadrupole_coupling_size_MHz": 4.37, "highest_NQR_line_MHz": 3.55}, "N2": {"Vzz_1e21_V_per_m2": -9.8, "asymmetry": 0.29, "isotope": "14N", "quadrupole_coupling_size_MHz": 4.84, "highest_NQR_line_MHz": 3.98}, "Cl1": {"Vzz_1e21_V_per_m2": 37.9, "asymmetry": 0.01, "Vzz_axis": "towards a neighbouring C", "isotope": "35Cl", "quadrupole_coupling_size_MHz": 74.9, "highest_NQR_line_MHz": 37.4}, "Cl2": {"Vzz_1e21_V_per_m2": 38.1, "asymmetry": 0.03, "Vzz_axis": "towards a neighbouring C", "isotope": "35Cl", "quadrupole_coupling_size_MHz": 75.2, "highest_NQR_line_MHz": 37.6}, "Cl3": {"Vzz_1e21_V_per_m2": 37.6, "asymmetry": 0.03, "Vzz_axis": "towards a neighbouring C", "isotope": "35Cl", "quadrupole_coupling_size_MHz": 74.2, "highest_NQR_line_MHz": 37.1}}}, "ground_state": {"method": "r²SCAN+rVV10", "program": "dft", "energy_above_hull_meV_per_atom": 323, "magnetic_order": "none"}, "notes_on_the_results": {"notes": ["By Löwdin's projections, Cl1's p orbital along the axis of Vzz holds 1.24 electrons, and the two across it 1.94 each on average; Cl2's p orbital along the axis of Vzz holds 1.24 electrons, and the two across it 1.94 each on average; Cl3's p orbital along the axis of Vzz holds 1.25 electrons, and the two across it 1.94 each on average. These counts move charge from anions to cations, so they compare only between sites with like neighbours, and to about 0.03 electron. In our tests such counts followed large changes of a gradient, but not always those of about 10%.", "Where the asymmetry is near 1, Vzz's sign and axis say little.", "The remaining notes are on the crystal's structure and ground state.", "In our tests on crystals of molecules, so narrow a gap in r²SCAN+rVV10 was typically 25 to 40% narrower than HSE06's, which may itself be too narrow."]}, "run_times": {"this_property": ["r²SCAN+rVV10 single point with electric field gradients (58 atoms, 72 k-points): 37 s on 16 vCPUs (AMD EPYC).", "r²SCAN+rVV10 single point (58 atoms, 72 k-points): 39 s on 16 vCPUs (AMD EPYC).", "Together these used 20 vCPU-minutes."]}}